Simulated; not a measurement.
{"formula": "Ta6Nb", "space_group": "R-3", "property": "orbital make-up of the electronic states", "method": {"name": "r²SCAN, with Löwdin's projections of the states", "program": "our DFT code", "known_error": "In our tests on 61 crystals, our DFT code and VASP agreed within 0.05 eV on a centre and 1 point on a share nine times in ten, but another choice of orbitals often changes a share by 10 to 60% of itself, and typically moves a centre by 0.1 eV, or by 0.3 for an early metal's d and 0.7 for a metal's p."}, "notes": ["Our DFT code projects the states on free atoms' orbitals, made orthogonal by Löwdin's method, and our own script averages over energy, so counts and shares are approximate.", "A shell's centre is the mean energy of the middle 80% of its filled states, over all its element's atoms, and its marks are the means around their 10% and 90% points. Its count includes its share of the bonds, so a formally empty shell has one too.", "Energies are from the Fermi level, and states are counted down to −17 eV. A shell may have gaps between its marks, so its centre is a mean and needn't be a level. Weight in a distant band can pull a mark far out, and the centre too.", "Densities of states are of both spins, and are converged to about 5%, except beside narrow peaks and in dips. Those at the Fermi level are averaged over about 0.1 eV, so beside a steep edge they take in its tail.", "The rest of the states lies in shells that aren't named, such as most elements' outer s, or in no orbital, as between the atoms. Most metals' empty p shells aren't projected on, so their neighbours' counts and shares take in part of that weight.", "These states are calculated without spin–orbit coupling, which would split Ta 5d."], "structure": {"cell": {"a": 12.365, "c": 2.863}, "sites": [["Ta", "18f", 0.0476, 0.2382, 0.6743], ["Nb", "3a", 0, 0, 0]], "relaxed_in": "r²SCAN", "starting_structure": "a calculated one from the Alexandria database"}, "values": {"filled_shells": {"Ta 5d": {"electrons_per_atom": 4.0, "centre_eV": -1.71, "lower_mark_eV": -3.7, "upper_mark_eV": -0.3}, "Nb 4d": {"electrons_per_atom": 4.3, "centre_eV": -1.64, "lower_mark_eV": -3.6, "upper_mark_eV": -0.3}}, "states_at_the_fermi_level_per_eV_per_atom": 1.24, "mean_states_per_eV_per_atom_in_ranges_from_the_fermi_level": {"−1.5 to 0 eV": 1.55, "−0.3 to 0 eV": 1.57, "0 to 0.3 eV": 1.07, "0 to 1.5 eV": 0.61}, "shares_at_the_fermi_level_percent": {"Ta 5d": 73, "Nb 4d": 12, "the rest": 15}, "states_at_the_fermi_level_per_eV_per_atom_of_its_element": {"Ta 5d": 1.06, "Nb 4d": 1.03}}, "ground_state": {"method": "r²SCAN", "program": "our DFT code", "energy_above_hull_meV_per_atom": 7, "magnetic_order": "none"}, "notes_on_the_results": {"notes": ["Within 1.5 eV of the Fermi level the density of states, per eV and atom and averaged over about 0.1 eV, is highest (2.18) at −1.45 eV. It stays above half of that from −1.68 to +0.13 eV, which reaches beyond those 1.5 eV. Within 1.5 eV of the Fermi level it is lowest (0.28) at the upper end of that range."]}, "run_times": {"this_property": ["Our DFT code, r²SCAN single point with density of states (7 atoms, 13×13×13 k-mesh, 24×24×24 k-mesh for the density of states): 81 s on 16 vCPUs (AMD EPYC)."]}}